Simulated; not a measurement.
{"formula": "Tl2DyGaI6", "space_group": "R3", "property": "band gap", "method": {"name": "HSE06, without phonons or spin–orbit coupling, but for the values that name the coupling", "program": "our DFT code", "known_error": "In our tests on six semiconductors with 4f electrons in the core, HSE06's gap was narrower than the measured one, mostly an edge of absorption, by 0.35 eV on average and by up to 0.6."}, "notes": ["Real 4f levels can lie within the gap, and absorb light below it.", "In our tests on five halides of Tl or Pb, HSE06's gap with the coupling was 0.4 to 1.0 eV narrower than the measured one.", "Coordinates of k are in the reciprocal axes of the conventional cell.", "The remaining notes are on the crystal's structure and ground state.", "Dy is calculated as trivalent, with its 4f electrons held in the core, so their moment and levels are left out. Its PAW file is pslibrary's, regenerated with an added f projector that was set by agreement with VASP.", "Dy is really divalent in salts such as its diiodide, but is held trivalent here. So this crystal may really lie above a mixture that holds Dy²⁺.", "The ground state's values with spin–orbit coupling are our DFT code's without it, plus the changes that VASP finds in r²SCAN, since our DFT code can't add it with our PAW files that hold 4f electrons in the core."], "caution": "The crystal's structure or ground state is in some doubt; see the notes after the results.", "structure": {"cell": {"a": 8.435, "c": 20.596}, "sites": [["Tl", "3a", 0, 0, 0], ["Tl", "3a", 0, 0, 0.486], ["Dy", "3a", 0, 0, 0.6998], ["Ga", "3a", 0, 0, 0.2056], ["I", "9b", 0.0106, 0.4057, 0.4471], ["I", "9b", 0.0688, 0.7093, 0.2789]], "relaxed_in": "r²SCAN+rVV10", "starting_structure": "a calculated one from the Alexandria database"}, "values": {"band_gap_eV": 3.19, "gap_type": "indirect", "valence_top_at": "zone-boundary point k = (0, 0, 1.5)", "conduction_bottom_at": "zone-boundary point k = (0.5, 0, 0.5)", "least_direct_gap_eV": 3.31, "least_direct_gap_at": "zone-boundary point k = (0, 0, 1.5)", "band_gap_with_spin_orbit_eV": 3.07, "least_direct_gap_with_spin_orbit_eV": 3.14}, "ground_state": {"method": "r²SCAN+rVV10", "program": "our DFT code", "energy_above_hull_meV_per_atom": 68, "band_gap_eV": 2.74, "band_gap_with_spin_orbit_eV": 2.62, "magnetic_order_without_4f_moments": "none"}, "notes_on_the_results": {"notes": ["The gap with spin–orbit coupling is HSE06's, less the 0.12 eV that the coupling takes from the gap in VASP's r²SCAN on this structure. That is only an estimate, and may be too wide, since VASP's band edges weren't searched for. The least direct gap with it is estimated in the same way. The coupling can't be added in our DFT code, since our PAW files with 4f electrons in the core are only scalar-relativistic.", "The remaining notes are on the crystal's structure and ground state.", "The ground state's band edges weren't searched for again with spin–orbit coupling, so its gap with that may be too wide."]}, "run_times": {"this_property": ["Our DFT code, HSE06 single point with band energies (10 atoms, 3×3×3 k-mesh, bands at 5 k-points): 2.7 min on 16 vCPUs (Intel Xeon)."]}}